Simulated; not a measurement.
{"film": "amorphous In–Hf oxide (In:Hf = 5:1)", "defect": "one added H", "series": "Added H atoms in amorphous In–Hf oxide (In:Hf = 5:1), from site to site", "method": "Plane-wave PAW DFT in our DFT code, at the one k-point (¼, ¼, ¼) and at the film's own fixed lattice. r²SCAN found the structures, with the middle of a smooth cutoff at 330 eV in the searches and then at 540 eV. HSE06, DD-PBE0 and HISS are single points at those structures, at 510 eV. DD-PBE0 has 1/ε∞ = 0.243 of exact exchange, by the film's calculated ε∞, and HISS is a double range-separated hybrid. An even number of electrons was relaxed without spin, and then tested for a lower magnetic state in r²SCAN, but in the hybrids only at saddles with a narrow gap. \"HSE06, relaxed\" is no single point, but has each structure converged again in HSE06. At each charge DFT relaxed starting structures about the site, and for a full shell that stayed there a learned potential proposed more. The lowest form at the site was taken, which needn't be the lowest in the cell. Where hops were searched, it then settled, step by step, into any lower minimum that it reaches with its electrons kept, either over less than 0.2 eV or, if that minimum is no hop away, by a way no higher than its lowest hop. Values are for the settled form unless they say otherwise. H was searched throughout one sphere, of radius 3.5 Å about an O, so its forms lie at different places. At +1 it's a hydroxyl. At −1 it was searched as H⁻ on metal, and separately as a hydroxyl beside two electrons that metals trap within 4.2 Å of the H, and a level takes the lower of those in each method unless it says otherwise. That second search mostly began by drawing two metals together as the O between them made way, or by making room for a lone pair on any Sn, Sb or Ge. It had no learned potential, hops or settling, so how fast its form arises is unknown, and charge 0 wasn't started from it. A hop moves an O or H by over 1.5 Å to another site, or changes what an H is bonded to. It keeps any trapped electrons at every minimum and saddle on its way, and in r²SCAN has a barrier back of at least 0.15 eV. Its barrier is r²SCAN's highest saddle over the start, with no zero-point energy or correction for images. Where it has several, those within 0.1 eV of that one were tested too, and some lower ones, as where its prefactor is large. Its rate adds the waiting time over any of them that lengthens the wait by a quarter or more in some method. An untested one may still be the slowest. A rate is along that one way, and counts no time in any minimum but the start. A hop's end may fall further. A single hop may be undone, so these aren't the activation energies of diffusion. Climbing-image nudged elastic bands (NEBs) ran towards the likeliest neighbouring minima. A saddle was sought at each hump, and any that converged was relaxed down both sides, until saddles, or NEBs with no hump, joined the two ends, or a few rounds had run. The lowest hops found are given, with each sort of end in turn. Rates are from harmonic transition-state theory with quantum modes and no thermal expansion, times Skodje and Truhlar's tunnelling factor for a parabolic barrier. A prefactor is one saddle's rate divided by exp(−barrier/kT), so it includes the zero-point energy, which the barrier leaves out. Every method's rate has r²SCAN's prefactor, in which any other mode within 15 cm⁻¹ of zero counts as 15. The modes are the whole cell's, at the lower cutoff. Structures and charges are r²SCAN's. A metal counts as bonded to O and to H within 2.65 and 2.45 Å for In and 2.75 and 2.45 Å for Hf. A bond to O is broken or made if it passes that by 0.15 Å on both sides. Coordinates are in Å from the O, the vacant site, the H or the middle of two H.", "film's_making": "The film is modelled by 6 cubic and periodic cells of 155 atoms, with no surface and no hydrogen of their own. They're fully oxidised (In at +3, Hf at +4), so no cation dopes them, and they have no carriers. A learned potential cooled each from a melt, at 30 K/ps from 1,900 to 700 K, at no pressure. Its cations began mixed at random, and cells so small can't show whether they would separate. 5 more of this film's cells were dropped for beginning to crystallise. r²SCAN relaxed the cells to zero pressure, though a cube keeps a shear stress, mostly of 1 to 2 GPa, and aged them: it put a vacancy (neutral, and +2) or a proton at each O, or a hydride beside each metal atom, relaxed, undid that and relaxed again, and kept forms that were over 0.04 eV lower with no O–O or metal–metal bond. A wider search can still find lower ones. A sputtered or ALD film isn't made so, and its structure may differ.", "known_errors": "A random sample of defects was repeated, across some tens of amorphous oxides of In or Sn with various other cations. At the same structures, 55 r²SCAN barriers differed in VASP by 0.04 eV (root mean square; 5% of their mean). Against the RPA at the same structures, 227 barriers differed by 14% of their mean in r²SCAN, 8% in HSE06, 7% in DD-PBE0 and 18% in HISS (root mean squares). On average r²SCAN's were 7% lower, and HISS's 7% higher. The following tests are of the same methods in amorphous In–Ga–Zn oxides, and not in this film. At 34 sites r²SCAN's search was repeated with twice the effort and another seed. Of their 50 lowest barriers, 37 stayed within 0.05 eV. The rest moved by a median of 24%, and three several-fold, mostly as the defect began in another form. At the full cutoff and with opposite finite differences, 12 hops' r²SCAN prefactors moved by 0.08 of a decade (root mean square; 20%), but the harmonic approximation itself wasn't tested. Converged again in cells eight times as large, in r²SCAN at the lower cutoff, 61 barriers moved by 0.10 eV (root mean square; 12% of their mean), and most where the defect rearranges the film widely. Nine more had saddles whose filled level lay over r²SCAN's conduction edge or within 0.3 eV of it, and at least four of those ionised. Even with their electrons kept at the defect, the nine fell by 25% on average (17% in HSE06 at those structures), and two by over 75%. ", "lab_check": "Nothing that this method gives for defects in this film has been checked against measurements. Against six measured amorphous oxides with Sn or Mg, HSE06's gaps were on average 31% too narrow, and HISS's and DD-PBE0's 12 and 15% off (root mean squares). What follows is of the same method in oxides of In, Ga and Zn alone. We found no measurement of single hops in a film, or of H⁻'s, so only H⁺'s long-range diffusion was tested. For H⁺ in crystalline In₂O₃, HSE06's diffusivity at 450 °C was 6 times the measured one, within our bar of 30 times, but its activation energy was 44% (0.21 eV) too high, which misses our bar of 25%. In amorphous InGaZnO₄, HSE06's diffusivity (a geometric mean of eight cells) was off from four measured ones by a factor of 12 (from the logarithms' root mean square), within the bar of 30, being about 12 times too low at 100 °C and 19 times too high at 400. Its activation energy was 54% (0.44 eV) over the slope through those four, which misses the bar of 25%, and the other methods' were 46 to 68% over. The search was widened after the first comparison, in which HSE06 had a factor of 14 and 61%. The four are from one study, by way of a later paper's figure, of films rich in H whose ratio we took to be 1:1:1, and don't lie on one line: deuterium's slope up to 200 °C is 0.89 eV, and H's from 300 °C is 1.29. In crystalline ZnO, where we set no bar as measured slopes disagree, HSE06's diffusivity at 300 °C was about 85 times two measured ones, which traps may lower. Models of films' anneals and transistors' drift that were built on like calculations have missed their tests against measurements.", "cell": {"atoms": "In50 Hf10 O95", "side_Å": 12.53, "film's_density_g/cm³": 7.47}, "site": "cell 6, site 76, an O that was chosen at random, apart from its cell's others", "charges": [{"charge": "+1", "start": {"hydrogen_is": "a hydroxyl", "hydrogen": [{"nearest_O_Å": 0.977, "next_O_Å": 1.87, "between_those_O_Å": 2.8, "nearest_O's_metals": "In at 2.16 Å (6 O), In at 2.19 Å (6 O), In at 2.62 Å (6 O)", "Bader_charge_e": 0.58}]}, "search": "18 relaxations at neighbouring places, 41 NEBs and 45 saddles", "hops": [{"hop": "the proton moves to another O", "saddles_on_the_way": 2, "H_moves_Å": [4.32], "film's_change": {"furthest_move": "O by 0.90 Å", "move_over_0.5_Å": "3 O, 1 In and 1 Hf", "bonds_broken": "2 In–O and 2 Hf–O", "bonds_made": "1 In–O and 1 Hf–O"}, "saddle": {"its_unstable_mode_moves_most": "H", "hydrogen": [{"nearest_O_Å": 0.966, "next_O_Å": 1.9, "between_those_O_Å": 2.6, "nearest_O's_metals": "In at 2.16 Å (6 O), In at 2.20 Å (6 O), Hf at 2.22 Å (7 O)", "Bader_charge_e": 0.58}], "atoms_within_3.5_Å_of_the_moving_H_xyz": "H 0.00 0.00 0.00; O -0.80 -0.40 0.37; O 1.15 1.24 0.86; O 1.25 -1.38 -1.35; In 2.38 -0.31 -0.04; In -2.21 0.51 -1.06; Hf -0.47 0.04 2.52; O -1.09 2.23 -0.76; In -1.24 -2.50 0.14; In 0.97 2.48 -1.13; O -1.33 -0.30 -2.77; O 1.37 -1.22 2.61; O -1.88 1.38 2.23; In 0.80 -0.39 -3.12; O -1.19 -1.89 2.37; O 2.81 1.39 -1.26; O -2.90 -1.69 -0.88; O 0.53 -3.38 0.72", "imaginary_wavenumber_cm⁻¹": 296}, "end": {"hydrogen_is": "a hydroxyl", "hydrogen": [{"nearest_O_Å": 0.97, "next_O_Å": 2.08, "between_those_O_Å": 2.74, "nearest_O's_metals": "In at 2.16 Å (6 O), In at 2.32 Å (6 O), In at 2.32 Å (7 O)", "Bader_charge_e": 0.56}]}, "end_over_the_start_eV": {"r²SCAN": 0.45, "HSE06": 0.58, "DD-PBE0": 0.58, "HISS": 0.73}, "barrier_eV": {"r²SCAN": 0.91, "HSE06": 1.02, "DD-PBE0": 1.02, "HISS": 1.18, "HSE06, relaxed": 1.05}, "barrier's_range_across_methods": {"eV": 0.26, "percent_of_their_mean": 26}, "zero-point_change_eV": -0.07, "other_saddles_that_slow_it": [{"over_r²SCAN's_highest_eV": {"r²SCAN": -0.02, "HSE06": 0.02, "DD-PBE0": 0.03, "HISS": 0.08}, "imaginary_wavenumber_cm⁻¹": 859, "zero-point_change_eV": -0.17, "prefactor_THz": {"100 °C": 1600.0, "250 °C": 510.0, "400 °C": 280.0}}], "rates": {"100 °C": {"prefactor_THz": 310.0, "log10_of_the_rate_per_second": {"r²SCAN": 2.1, "HSE06": 0.5, "DD-PBE0": 0.6, "HISS": -1.9, "HSE06, relaxed": 0.2}, "range_in_decades": 4.0, "H's_rate_over_D's": 1.7}, "250 °C": {"prefactor_THz": 250.0, "log10_of_the_rate_per_second": {"r²SCAN": 5.5, "HSE06": 4.3, "DD-PBE0": 4.3, "HISS": 2.5, "HSE06, relaxed": 4.1}, "range_in_decades": 3.0, "H's_rate_over_D's": 1.7}, "400 °C": {"prefactor_THz": 230.0, "log10_of_the_rate_per_second": {"r²SCAN": 7.3, "HSE06": 6.4, "DD-PBE0": 6.4, "HISS": 4.9, "HSE06, relaxed": 6.2}, "range_in_decades": 2.4, "H's_rate_over_D's": 1.7}}, "notes": ["At the end, relaxing in HSE06 led to another structure, with a move of 0.8 Å, so that has no value.", "Its rates, and H's over D's (in r²SCAN), count the other saddle given too, while the barrier and the prefactor beside them are those of r²SCAN's highest alone. A height over it is from single points at both saddles, as the search left them, with spin tested only at a narrow gap. Relaxed HSE06 takes HSE06's."]}, {"hop": "the proton moves to another O", "saddles_on_the_way": 7, "H_moves_Å": [3.74], "film's_change": {"furthest_move": "O by 0.94 Å", "move_over_0.5_Å": "3 O and 1 In", "bonds_broken": "3 In–O and 1 Hf–O", "bonds_made": "1 In–O"}, "saddle": {"its_unstable_mode_moves_most": "H", "hydrogen": [{"nearest_O_Å": 1.145, "next_O_Å": 1.3, "between_those_O_Å": 2.43, "nearest_O's_metals": "In at 2.08 Å (6 O), In at 2.13 Å (6 O), In at 2.63 Å (7 O)", "Bader_charge_e": 0.58}], "atoms_within_3.5_Å_of_the_moving_H_xyz": "H 0.00 0.00 0.00; O 0.47 1.00 0.30; O -0.63 -1.13 -0.07; In -0.37 -0.87 1.96; In 2.07 0.81 -1.03; In -1.56 -0.48 -1.83; O 0.62 -0.50 -2.36; In -1.26 2.21 0.54; O -1.48 1.66 -1.64; O 2.46 -1.27 -0.18; O -1.09 1.14 2.61; O 1.61 -0.31 2.67; In 1.55 -2.35 -1.73; O 1.00 -2.62 1.74; O -2.71 -0.73 1.93", "imaginary_wavenumber_cm⁻¹": 461}, "end": {"hydrogen_is": "a hydroxyl", "hydrogen": [{"nearest_O_Å": 1.015, "next_O_Å": 1.54, "between_those_O_Å": 2.55, "nearest_O's_metals": "In at 2.17 Å (5 O), In at 2.19 Å (6 O), In at 2.56 Å (6 O)", "Bader_charge_e": 0.59}]}, "end_over_the_start_eV": {"r²SCAN": 0.78, "HSE06": 0.82, "DD-PBE0": 0.82, "HISS": 0.93, "HSE06, relaxed": 0.81}, "barrier_eV": {"r²SCAN": 0.97, "HSE06": 1.0, "DD-PBE0": 1.01, "HISS": 1.1, "HSE06, relaxed": 1.01}, "barrier's_range_across_methods": {"eV": 0.13, "percent_of_their_mean": 13}, "zero-point_change_eV": -0.13, "other_saddles_that_slow_it": [{"over_r²SCAN's_highest_eV": {"r²SCAN": -0.01, "HSE06": 0.1, "DD-PBE0": 0.08, "HISS": 0.2}, "imaginary_wavenumber_cm⁻¹": 150, "zero-point_change_eV": -0.06, "prefactor_THz": {"100 °C": 92.0, "250 °C": 76.0, "400 °C": 71.0}}, {"over_r²SCAN's_highest_eV": {"r²SCAN": -0.02, "HSE06": 0.02, "DD-PBE0": 0.01, "HISS": 0.04}, "imaginary_wavenumber_cm⁻¹": 61, "zero-point_change_eV": -0.04, "prefactor_THz": {"100 °C": 26.0, "250 °C": 23.0, "400 °C": 21.0}}, {"over_r²SCAN's_highest_eV": {"r²SCAN": -0.08, "HSE06": -0.04, "DD-PBE0": -0.04, "HISS": 0.04}, "imaginary_wavenumber_cm⁻¹": 536, "zero-point_change_eV": -0.14, "prefactor_THz": {"100 °C": 760.0, "250 °C": 280.0, "400 °C": 160.0}}, {"over_r²SCAN's_highest_eV": {"r²SCAN": -0.09, "HSE06": -0.01, "DD-PBE0": -0.02, "HISS": 0.09}, "imaginary_wavenumber_cm⁻¹": 65, "zero-point_change_eV": -0.05, "prefactor_THz": {"100 °C": 53.0, "250 °C": 42.0, "400 °C": 36.0}}], "rates": {"100 °C": {"prefactor_THz": 860.0, "log10_of_the_rate_per_second": {"r²SCAN": 0.4, "HSE06": -1.0, "DD-PBE0": -0.9, "HISS": -3.6, "HSE06, relaxed": -1.1}, "range_in_decades": 4.0, "H's_rate_over_D's": 1.1}, "250 °C": {"prefactor_THz": 340.0, "log10_of_the_rate_per_second": {"r²SCAN": 4.0, "HSE06": 3.0, "DD-PBE0": 3.1, "HISS": 1.3, "HSE06, relaxed": 3.0}, "range_in_decades": 2.7, "H's_rate_over_D's": 1.2}, "400 °C": {"prefactor_THz": 210.0, "log10_of_the_rate_per_second": {"r²SCAN": 6.0, "HSE06": 5.3, "DD-PBE0": 5.3, "HISS": 4.0, "HSE06, relaxed": 5.2}, "range_in_decades": 2.0, "H's_rate_over_D's": 1.2}}, "notes": ["Its rates, and H's over D's (in r²SCAN), count the other saddles given too, while the barrier and the prefactor beside them are those of r²SCAN's highest alone. A height over it is from single points at both saddles, as the search left them, with spin tested only at a narrow gap. Relaxed HSE06 takes HSE06's."]}, {"hop": "the proton moves to another O", "saddles_on_the_way": 1, "H_moves_Å": [1.71], "film's_change": {"furthest_move": "In by 0.64 Å", "move_over_0.5_Å": "1 In and 1 O", "bonds_broken": "1 In–O and 1 Hf–O", "bonds_made": "1 In–O"}, "saddle": {"its_unstable_mode_moves_most": "H", "hydrogen": [{"nearest_O_Å": 1.168, "next_O_Å": 1.29, "between_those_O_Å": 2.4, "nearest_O's_metals": "In at 2.12 Å (5 O), In at 2.18 Å (6 O), Hf at 2.36 Å (7 O)", "Bader_charge_e": 0.6}], "atoms_within_3.5_Å_of_the_moving_H_xyz": "H 0.00 0.00 0.00; O -0.56 -0.11 -1.02; O 0.89 0.51 0.79; In 0.22 1.92 -0.84; O -1.41 -1.30 0.96; In 0.23 -2.04 -1.41; O 2.01 -1.75 -0.30; In 1.38 -1.57 1.72; O -1.86 1.97 -0.14; Hf -2.79 -0.20 -0.22; O 2.34 1.77 -1.33; O -0.84 1.54 2.80; In 3.23 -0.11 -0.71; In 1.47 1.59 2.55; In -1.77 -0.44 2.89", "imaginary_wavenumber_cm⁻¹": 902}, "end": {"hydrogen_is": "a hydroxyl", "hydrogen": [{"nearest_O_Å": 0.994, "next_O_Å": 1.75, "between_those_O_Å": 2.72, "nearest_O's_metals": "In at 2.19 Å (5 O), In at 2.20 Å (6 O), In at 2.38 Å (6 O)", "Bader_charge_e": 0.58}]}, "end_over_the_start_eV": {"r²SCAN": 0.71, "HSE06": 0.86, "DD-PBE0": 0.86, "HISS": 1.06, "HSE06, relaxed": 0.87}, "barrier_eV": {"r²SCAN": 1.0, "HSE06": 1.1, "DD-PBE0": 1.1, "HISS": 1.26, "HSE06, relaxed": 1.11}, "barrier's_range_across_methods": {"eV": 0.26, "percent_of_their_mean": 23}, "zero-point_change_eV": -0.15, "rates": {"100 °C": {"prefactor_THz": 1300.0, "log10_of_the_rate_per_second": {"r²SCAN": 1.6, "HSE06": 0.3, "DD-PBE0": 0.3, "HISS": -1.9, "HSE06, relaxed": 0.1}, "range_in_decades": 3.5, "H's_rate_over_D's": 4.5}, "250 °C": {"prefactor_THz": 360.0, "log10_of_the_rate_per_second": {"r²SCAN": 4.9, "HSE06": 4.0, "DD-PBE0": 4.0, "HISS": 2.4, "HSE06, relaxed": 3.9}, "range_in_decades": 2.5, "H's_rate_over_D's": 2.9}, "400 °C": {"prefactor_THz": 180.0, "log10_of_the_rate_per_second": {"r²SCAN": 6.8, "HSE06": 6.0, "DD-PBE0": 6.0, "HISS": 4.8, "HSE06, relaxed": 6.0}, "range_in_decades": 1.9, "H's_rate_over_D's": 2.3}}}]}, {"charge": "−1", "start": {"hydrogen_is": "H on metal", "hydrogen": [{"nearest_O_Å": 2.27, "its_metals": "In at 1.73 Å (5 O), In at 2.13 Å (5 O)", "Bader_charge_e": -0.41}]}, "search": "43 relaxations at neighbouring places, 16 NEBs and 24 saddles", "ionising": "It can give electrons to the conduction band, as it becomes a hydroxyl. In r²SCAN the lowest such way found has its top 0.67 eV over the start. That is only an upper bound, and has no rate, since the band lies well over its true edge at this k-point. That way is lower than any hop that was found at this charge, so in r²SCAN it would probably ionise first.", "hops": [{"hop": "H moves among the metals", "saddles_on_the_way": 2, "H_moves_Å": [2.67], "film's_change": {"furthest_move": "O by 1.64 Å", "move_over_0.5_Å": "14 O and 5 In", "bonds_broken": "10 In–O and 2 Hf–O", "bonds_made": "13 In–O"}, "saddle": {"its_unstable_mode_moves_most": "H", "hydrogen": [{"nearest_O_Å": 2.089, "its_metals": "In at 1.71 Å (5 O), In at 2.06 Å (5 O), In at 2.36 Å (5 O)", "Bader_charge_e": -0.39}], "atoms_within_3.5_Å_of_the_moving_H_xyz": "H 0.00 0.00 0.00; In 0.18 1.39 -0.98; In 1.83 -0.37 0.88; O 0.48 -1.99 -0.43; O -2.06 0.32 0.80; In -1.56 -1.71 0.47; O 0.51 0.00 2.42; O 1.80 1.79 0.38; O 1.89 0.03 -2.11; In 0.50 -1.53 -2.46; O -0.41 0.57 -2.87; In -1.30 1.15 2.59; O -1.34 2.83 -0.88", "imaginary_wavenumber_cm⁻¹": 82}, "end": {"hydrogen_is": "H on metal", "hydrogen": [{"nearest_O_Å": 2.305, "its_metals": "In at 1.78 Å (5 O), In at 2.00 Å (5 O)", "Bader_charge_e": -0.42}]}, "end_over_the_start_eV": {"r²SCAN": 0.34, "HSE06": 0.55, "DD-PBE0": 0.53, "HISS": 0.81, "HSE06, relaxed": 0.53}, "barrier_eV": {"r²SCAN": 0.76, "HSE06": 0.81, "DD-PBE0": 0.8, "HISS": 0.94, "HSE06, relaxed": 0.81}, "barrier's_range_across_methods": {"eV": 0.19, "percent_of_their_mean": 23}, "zero-point_change_eV": -0.02, "rates": {"100 °C": {"prefactor_THz": 120.0, "log10_of_the_rate_per_second": {"r²SCAN": 3.9, "HSE06": 3.2, "DD-PBE0": 3.3, "HISS": 1.3, "HSE06, relaxed": 3.2}, "range_in_decades": 2.5, "H's_rate_over_D's": 0.9}, "250 °C": {"prefactor_THz": 130.0, "log10_of_the_rate_per_second": {"r²SCAN": 6.8, "HSE06": 6.4, "DD-PBE0": 6.4, "HISS": 5.0, "HSE06, relaxed": 6.4}, "range_in_decades": 1.8, "H's_rate_over_D's": 0.9}, "400 °C": {"prefactor_THz": 130.0, "log10_of_the_rate_per_second": {"r²SCAN": 8.5, "HSE06": 8.1, "DD-PBE0": 8.1, "HISS": 7.1, "HSE06, relaxed": 8.1}, "range_in_decades": 1.4, "H's_rate_over_D's": 1.0}}}, {"hop": "H moves among the metals", "saddles_on_the_way": 1, "H_moves_Å": [3.14], "film's_change": {"furthest_move": "O by 1.67 Å", "move_over_0.5_Å": "10 O and 3 In", "bonds_broken": "8 In–O and 2 Hf–O", "bonds_made": "11 In–O"}, "saddle": {"its_unstable_mode_moves_most": "H", "hydrogen": [{"nearest_O_Å": 2.283, "its_metals": "In at 1.81 Å (4 O), In at 2.01 Å (6 O)", "Bader_charge_e": -0.42}], "atoms_within_3.5_Å_of_the_moving_H_xyz": "H 0.00 0.00 0.00; In 1.38 0.82 -0.84; In -0.69 -0.82 1.69; O 0.60 2.04 0.83; O -1.34 -1.85 0.00; In -1.92 -0.57 -1.53; O 0.07 -0.51 -2.48; O 1.90 -1.73 -0.25; O -1.72 1.57 -1.38; In -1.52 2.33 0.64; O 1.20 -0.30 2.60; O -1.46 1.07 2.50; In 0.96 -2.40 -1.98; O 0.51 -2.69 1.89", "imaginary_wavenumber_cm⁻¹": 97}, "end": {"hydrogen_is": "H on metal", "hydrogen": [{"nearest_O_Å": 2.279, "its_metals": "In at 1.89 Å (5 O), In at 1.96 Å (5 O), In at 2.10 Å (5 O)", "Bader_charge_e": -0.49}]}, "end_over_the_start_eV": {"r²SCAN": 0.06, "HSE06": 0.21, "DD-PBE0": 0.21, "HISS": 0.45, "HSE06, relaxed": 0.2}, "barrier_eV": {"r²SCAN": 0.85, "HSE06": 1.05, "DD-PBE0": 1.04, "HISS": 1.35, "HSE06, relaxed": 1.05}, "barrier's_range_across_methods": {"eV": 0.51, "percent_of_their_mean": 48}, "zero-point_change_eV": -0.08, "rates": {"100 °C": {"prefactor_THz": 800.0, "log10_of_the_rate_per_second": {"r²SCAN": 3.5, "HSE06": 0.7, "DD-PBE0": 0.8, "HISS": -3.4, "HSE06, relaxed": 0.8}, "range_in_decades": 6.9, "H's_rate_over_D's": 1.1}, "250 °C": {"prefactor_THz": 620.0, "log10_of_the_rate_per_second": {"r²SCAN": 6.6, "HSE06": 4.7, "DD-PBE0": 4.8, "HISS": 1.7, "HSE06, relaxed": 4.7}, "range_in_decades": 4.9, "H's_rate_over_D's": 1.1}, "400 °C": {"prefactor_THz": 550.0, "log10_of_the_rate_per_second": {"r²SCAN": 8.4, "HSE06": 6.9, "DD-PBE0": 6.9, "HISS": 4.6, "HSE06, relaxed": 6.9}, "range_in_decades": 3.8, "H's_rate_over_D's": 1.1}}}]}], "note_on_the_runs": "A run of rough relaxations has up to four, with the time of all and the steps of the longest.", "run_times": ["rough r²SCAN relaxations of a search, in our DFT code, 17 runs (156 atoms): 179 to 804 s each on 4 vCPUs (AMD EPYC, Intel Xeon).", "rough r²SCAN bands, with their saddles and descents, in our DFT code, 57 runs (156 atoms): 209 to 8,572 s each on 4 vCPUs (AMD EPYC, Intel Xeon).", "r²SCAN saddle search and single point, in our DFT code, 6 runs (156 atoms): 386 to 1,735 s each on 8 vCPUs (Intel Xeon).", "single points in HSE06, DD-PBE0, HISS, with the search for lower states, in our DFT code, 10 runs (156 atoms): 43 to 68 s each on one H100.", "HSE06 saddle search and single point, in our DFT code, 5 runs (156 atoms): 31 to 53 s each on one H100.", "r²SCAN relaxation and single point, in our DFT code, 5 runs (156 atoms): 322 to 1,251 s each on 8 vCPUs (Intel Xeon).", "HSE06 relaxation and single point, in our DFT code, 5 runs (156 atoms): 25 to 38 s each on one H100.", "the whole cell's rough r²SCAN force constants, by finite differences, in our DFT code, 12 runs (156 atoms): 164 to 248 s each on one H100.", "single points in r²SCAN, HSE06, DD-PBE0, HISS, with the search for lower states, in our DFT code, 7 runs (156 atoms): 48 to 90 s each on one H100."]}